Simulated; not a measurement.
{"formula": "HoCoGa", "space_group": "Pnma", "property": "electric field gradients and quadrupole couplings", "method": {"name": "r²SCAN", "program": "our DFT code", "known_error": "In our tests on 74 crystals, none a known magnet or with a U, 83 quadrupole couplings lay typically 10% from the measured ones, but small ones can be far off, and in four salts with nearly degenerate d orbitals Fe's Mössbauer splittings were mostly 1.6 to 3 times too large."}, "notes": ["The gradients are for atoms at rest. Vzz is the tensor's principal value of largest size. A coupling is the size of eQVzz/h, for the isotope's tabulated quadrupole moment Q (Stone, IAEA, INDC(NDS)-0833, 2021).", "The gradients are those of the magnetic state, whose order, uneven filling of the orbitals or slight distortion can give a site a gradient or an asymmetry that the structure's symmetry forbids. Where it makes a site's atoms differ, the largest is given. An NQR line leaves out the hyperfine field of that order, which would split it.", "In our tests on five metals of lanthanides with 4f in the core, each relaxed in both codes, our DFT code's and VASP's gradients at atoms other than the lanthanide and Pt differed by up to a quarter, and small ones and their asymmetries by more.", "Any hyperfine field from the 4f moments of Ho is left out.", "The remaining notes are on the crystal's structure and ground state.", "Ho is calculated as trivalent, with its 4f electrons held in the core, so their moment and levels are left out. Its PAW file is pslibrary's, regenerated with an added f projector that was set by agreement with VASP.", "r²SCAN puts the magnetic metals Cr, Fe and Co too low in energy beside many of their compounds, so one that has been made can seem unstable, most of all where that element is among its competing phases.", "r²SCAN can give a metal moments that are too large, or that the real one lacks, and can choose the wrong order."], "caution": "Some of these results are doubtful; see the notes after them.", "values": {"sites": {"Ho": {"Vzz_1e21_V_per_m2": null}, "Co": {"Vzz_1e21_V_per_m2": 2.6, "asymmetry": 0.45, "isotope": "59Co", "quadrupole_coupling_size_MHz": 26.5, "highest_NQR_line_MHz": 5.55}, "Ga": {"Vzz_1e21_V_per_m2": 4.96, "asymmetry": 0.2, "Vzz_axis": "at 63° to its shortest bond (to Co)", "isotope": "69Ga", "quadrupole_coupling_size_MHz": 20.5, "highest_NQR_line_MHz": 10.3}}}, "structure": {"cell": {"a": 7.143, "b": 4.395, "c": 6.767}, "sites": [["Ho", "4c", 0.0219, 0.25, 0.195], ["Co", "4c", 0.3461, 0.25, 0.9304], ["Ga", "4c", 0.1945, 0.25, 0.6055]], "relaxed_in": "r²SCAN", "starting_structure": "a calculated one from the Materials Project"}, "ground_state": {"method": "r²SCAN", "program": "our DFT code", "energy_above_hull_meV_per_atom": 19, "magnetic_order_without_4f_moments": "antiferromagnetic"}, "notes_on_the_results": {"notes": ["In 10²¹ V/m², Vzz comes out as +10.4 (asymmetry 0.68) at Ho. That isn't given as a value, since the 4f electrons are frozen as a round shell, which leaves out their own gradient.", "By Löwdin's projections, Ga's p orbital along the axis of Vzz holds 0.85 electrons, and the two across it 0.90 each on average. These counts move charge from anions to cations, so they compare only between sites with like neighbours, and to about 0.03 electron. In our tests an imbalance of under 0.2 electron followed the gradient poorly.", "At Co, a coarser mesh of k-points may change the gradient by up to a quarter, or by 0.04 × 10²¹ V/m² where it is small.", "The remaining notes are on the crystal's structure and ground state.", "Learned potentials relaxed some other structures of this formula and put them higher, and DFT didn't calculate them, so one may still be lower."]}, "run_times": {"this_property": ["Our DFT code, r²SCAN single point with electric field gradients, 2 runs (12 atoms, spin-polarised): 68 s (400 k-points) and 2.4 min (924 k-points) on 16 vCPUs (AMD EPYC).", "Our DFT code, r²SCAN single point (12 atoms, 400 k-points, spin-polarised): 1.7 min on 16 vCPUs (AMD EPYC).", "Together these used 83 vCPU-minutes."]}}